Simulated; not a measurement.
{"formula": "LiBO2", "space_group": "P2_1/c", "property": "the cohesive energy, and the share of it that comes from correlation", "method": {"name": "AFQMC on cohesion, starting from the crystal as relaxed in r²SCAN", "program": "Our DFT code; VASP 6.6.1", "as_run": ["Our DFT code calculated the energy by auxiliary-field quantum Monte Carlo (AFQMC) for the structure that r²SCAN relaxed, in a supercell of 16 atoms at one k-point, with a basis made from PBEsol's orbitals. VASP carried it to the infinite crystal by the random-phase approximation (RPA) on Hartree–Fock orbitals."], "by_quantity": ["cohesive energy: AFQMC"], "in_general": "Auxiliary-field quantum Monte Carlo (AFQMC), without a constraint, in a supercell of up to 168 electrons, carried to the infinite crystal by Hartree–Fock and the random-phase approximation (RPA). It leaves out vibrations and spin–orbit coupling. Our DFT code does the random walk, with harder atomic datasets than a ground state's, at their own cutoff. VASP gives Hartree–Fock and the RPA. Our own scripts choose the supercells, extrapolate in the basis and the k-mesh, and add the parts.", "caveats": ["The error is judged from tests against measurements, the walk's noise and the supercell's shape."]}, "notes": ["Our DFT code calculated the energy by auxiliary-field quantum Monte Carlo (AFQMC) for the structure that r²SCAN relaxed, in a supercell of 16 atoms at one k-point, with a basis made from PBEsol's orbitals. VASP carried it to the infinite crystal by the random-phase approximation (RPA) on Hartree–Fock orbitals."], "caution": "Some of these results are doubtful; see the notes after them.", "structure": {"cell": {"a": 5.819, "b": 4.354, "c": 6.412, "beta": 114.88}, "sites": [["Li", "4e", 0.0654, 0.2123, 0.1546], ["B", "4e", 0.3751, 0.6756, 0.2271], ["O", "4e", 0.144, 0.724, 0.6819], ["O", "4e", 0.415, 0.1441, 0.7411]], "relaxed_in": "r²SCAN", "starting_structure": "a measured one from the Crystallography Open Database"}, "values": {"cohesive_energy_by_AFQMC_in_eV_per_atom": 5.88, "correction_by_AFQMC_to_the_cohesive_energy_in_eV_per_atom": -0.03, "share_of_the_cohesive_energy_that_comes_from_correlation_in_%": 27}, "notes_on_the_results": {"notes": ["Cohesive energy by AFQMC: 5.88 ± 0.07 eV per atom, from free atoms that are calculated in the same way, without zero-point motion.", "r²SCAN itself gives 5.91 eV per atom, so the correction by AFQMC is −0.03 ± 0.07.", "That correction is no more than its error, so it doesn't settle whether the two methods disagree.", "On the same structure, Hartree–Fock gives 4.31 eV per atom, and with the RPA's correlation on its orbitals it gives 5.58. The walk adds 0.30 to that, since at a complete basis the RPA overstates the free atoms' correlation more than the crystal's. So correlation gives 27 ± 1% of the cohesive energy.", "The error is judged from tests against measurements, the walk's noise and the supercell's shape. Much of it cancels between two forms of one formula, whose corrections have differed by about 0.02 eV per atom in our runs. The walk had 208 orbitals, and was carried to a complete basis by walking with more for each electron in the same cell. The last part of that way is by a rule that we fitted on smaller crystals and free atoms. It adds 0.31 eV per atom to the walk's correction of the crystal's energy by the RPA, which the free atoms' calculated part largely cancels."], "on_the_method": {"uncertainty_of_the_calculation": {"cohesive energy": "0.07 eV per atom"}}}, "run_times": {"this_calculation": ["Our DFT code, PBEsol ground state (16 atoms, 3×3×3 k-mesh): 2 s on 4 vCPUs (AMD EPYC).", "Our DFT code, free-projection AFQMC energy with its PBEsol orbitals, 2 runs (16 atoms, 1 k-point, 64 correlated electrons, statistical error of 0.6 meV per atom): 9.0 min (208 orbitals) and 33 min (384 orbitals) on 32 vCPUs."]}}